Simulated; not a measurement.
{"property": "how strain changes a point defect's energies", "host": "C11b MoSi2", "formula": "MoSi2", "defect": "Mn on a site of Mo", "symbol": "Mn_Mo", "method": "Plane-wave PAW DFT, in a supercell of 108 sites with 6×6×4 k-points, Methfessel–Paxton smearing of 0.2 eV and the defect's own symmetry, at 0 K and without vibrations, dispersion or spin–orbit coupling. It started on that site and was rattled and relaxed, and no other site was searched. PBEsol relaxed the atoms to 0.005 eV/Å without strain, and to 0.01 at each strain of the series. r²SCAN and RPBE each moved the atoms again, without strain. Each method has its own lattice and elastic constants, and its cutoff's middle is 390 eV in PBEsol, 570 eV in r²SCAN and 390 eV in RPBE. Each relaxed cell was searched for lower electronic states of that symmetry. A strained one starts from the unstrained structure and magnetic order, so another form may come lower under strain. Dipoles come from the stress less the perfect supercell's, averaged over the defect's own symmetry.", "known_error": "On about 4×4×4 k-points the main method (PBEsol, or RPBE in Fe, Co and Ni) missed 63 measured volumes of solutes and vacancies in elemental metals by just over 25% of their mean size on average, with every clear sign right, which narrowly fails a mark that was set beforehand. It was worst in iron and for both vacancies that were checked, whose contractions came out about twice the measured ones. No compound was checked. The series' departures from straight lines depend on the k-mesh, and are unsure.", "definitions": "Strain and stress are positive in tension. The conventional cell's a lies along x and its b in the plane of x and y, and tensors are listed as xx, yy, zz, yz, xz and xy. The elastic dipole is minus the formation energy's slope in the strain, with the atoms' chemical potentials fixed. The relaxation volume is that energy's slope in the pressure, where 1 Å³ is 6.24 meV/GPa. It's the crystal's change of volume at a fixed number of sites. An atom's listed neighbours are only its nearest, and may leave out bonds that are over about a tenth longer. Under biaxial strain the crystal is a film on the named plane with a free face, and under uniaxial stress a bar along the named direction with free sides, both by linear elasticity.", "notes": ["In this host the slopes under biaxial strain or uniaxial stress may depend on the k-mesh. In three of eight repeats on a finer k-mesh in non-cubic metals, a single defect's slope under biaxial strain or uniaxial stress moved by 12 to 17%, while its volume held."], "host_crystal": {"space_group": "I4/mmm", "a_b_c_Å": {"PBEsol": [3.19, 3.19, 7.82], "r²SCAN": [3.202, 3.202, 7.818], "RPBE": [3.231, 3.231, 7.904]}, "volume_per_atom_Å3": {"PBEsol": 13.27, "r²SCAN": 13.36, "RPBE": 13.75}, "bulk_modulus_GPa": {"PBEsol": 219, "r²SCAN": 218, "RPBE": 198}, "elastic_constants_in_PBEsol_GPa": {"C11": 416, "C12": 121, "C13": 95, "C33": 523, "C44": 206, "C66": 201}}, "structure_in_PBEsol": {"point_group_within_0.04_Å": "4/mmm", "in_words": "One Mn has 10 Si at 2.56 to 2.60 Å, and lies on a site of Mo, which in the perfect crystal has 10 neighbours at a mean 2.60 Å.", "nearest_atoms_Å": ["Mn 0.00 0.00 0.00", "Si 1.57 -1.57 -1.27", "Si 1.57 -1.57 1.27", "Si -1.57 1.57 -1.27", "Si -1.57 1.57 1.27", "Si -1.57 -1.57 -1.27", "Si -1.57 -1.57 1.27", "Si 1.57 1.57 -1.27", "Si 1.57 1.57 1.27", "Si 0.00 0.00 2.60", "Si 0.00 0.00 -2.60"]}, "change_in_the_cell's_moment_μB": {"PBEsol": 0.0, "r²SCAN": 1.1, "RPBE": 0.0}, "guest's_moment_μB": {"PBEsol": 0.0, "r²SCAN": 1.4, "RPBE": 0.0}, "Bader_charges_and_volumes_in_PBEsol": "Mn +0.04 e and 11.7 Å³; the perfect host's Mo +0.04 e and 14.7 Å³; the perfect host's Si -0.02 e and 12.6 Å³", "elastic_dipole_eV": {"PBEsol": [-5.9, -5.9, -9.4, 0.0, 0.0, 0.0], "r²SCAN": [-5.1, -5.1, -8.1, 0.0, 0.0, 0.0], "RPBE": [-5.0, -5.0, -8.6, 0.0, 0.0, 0.0]}, "relaxation_volume_Å3": {"PBEsol": -5.0, "r²SCAN": -4.4, "RPBE": -4.9}, "slopes_of_the_formation_energy": {"meV_per_%_of_biaxial_strain": {"(0 0 1)": {"PBEsol": 83, "r²SCAN": 75, "RPBE": 71}}, "meV_per_%_of_strain_under_uniaxial_stress": {"[1 0 0]": {"PBEsol": 31, "r²SCAN": 29, "RPBE": 27}}}, "agreement_of_the_methods": "Each of the defect's volumes and slopes has 3 methods. Of the 3 that aren't close to zero, they agree on every sign, and their range is a median 13% of the largest size.", "series_in_PBEsol": {"hydrostatic_pressure": {"volume_change_%": [-1.5, 0.0, 1.5], "pressure_GPa": [3.39, 0.0, -3.16], "defect": {"change_in_formation_energy_meV": [-107, 0, 100], "mean_distance_from_Mn_to_its_10_nearest_Si_Å": [2.558, 2.571, 2.585]}}, "biaxial_strain_on_(0 0 1)": {"strain_%": [-2.0, -1.0, 0.0, 1.0, 2.0], "stress_GPa": [-10.84, -5.22, 0.0, 4.82, 9.27], "volume_change_per_unit_strain": 1.64, "defect": {"change_in_formation_energy_meV": [-201, -91, 0, 75, 134], "mean_distance_from_Mn_to_its_10_nearest_Si_Å": [2.545, 2.558, 2.571, 2.584, 2.598]}}, "uniaxial_stress_along_[1 0 0]": {"strain_%": [-1.0, 0.0, 1.0], "stress_GPa": [-3.78, 0.0, 3.65], "volume_change_per_unit_strain": 0.61, "defect": {"change_in_formation_energy_meV": [-37, 0, 24], "mean_distance_from_Mn_to_its_10_nearest_Si_Å": [2.566, 2.571, 2.576]}}}, "run_times": ["PBEsol relaxation, in the DFT code (108 atoms): 44 s on 32 vCPUs (Intel Xeon).", "PBEsol relaxation and search for lower states of the perfect supercell, in the DFT code (108 atoms): 67 s on 32 vCPUs (AMD EPYC).", "PBEsol relaxation and search for lower states, in the DFT code (108 atoms): 84 s on 32 vCPUs (AMD EPYC).", "PBEsol relaxations and searches for lower states under strain of the perfect supercell, in the DFT code, 3 runs (108 atoms): 133 to 243 s each on 32 vCPUs (AMD EPYC).", "PBEsol relaxations and searches for lower states under strain, in the DFT code, 3 runs (108 atoms): 181 to 318 s each on 32 vCPUs (AMD EPYC).", "r²SCAN relaxation and search for lower states of the perfect supercell, in the DFT code (108 atoms): 177 s on 32 vCPUs (AMD EPYC).", "r²SCAN relaxation and search for lower states, in the DFT code (108 atoms): 219 s on 32 vCPUs (AMD EPYC).", "RPBE relaxation and search for lower states of the perfect supercell, in the DFT code (108 atoms): 75 s on 32 vCPUs (AMD EPYC).", "RPBE relaxation and search for lower states, in the DFT code (108 atoms): 105 s on 32 vCPUs (AMD EPYC)."]}